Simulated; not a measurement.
{"formula": "ZrCoPdAl", "space_group": "F-43m", "property": "magnetocrystalline anisotropy and orbital moments", "method": {"name": "r²SCAN with spin–orbit coupling, in the projected form, by second variation, summed by tetrahedra", "program": "dft", "known_error": "On 20 ferromagnetic metals in our tests, given their measured structures and orders, it had the measured easy direction for 16 and the anisotropy constant within a factor of two for 10, but another order can reverse its sign. r²SCAN has no unique form for spins that can tilt. On 60 random magnets with small cells, in the DFT code but with smearing, older PAW data and coarser k-meshes, the spin–orbit part in its multicollinear form, which we trust less, differed from the projected form's by a median of 21%, and had the other sign for 6. In the projected form, second variation came within 10% of self-consistent runs for 56 of the 58 of those that had both."}, "notes": ["The anisotropy is for 0 K, and includes the dipolar energy. We haven't tested the orbital moments against measurements.", "The remaining notes are on the crystal's structure and ground state.", "r²SCAN puts the magnetic metals Cr, Fe and Co too low in energy beside many of their compounds, so one that has been made can seem unstable, most of all where that element is among its competing phases.", "r²SCAN can give a metal moments that are too large, or that the real one lacks, and can choose the wrong order."], "caution": "The crystal's structure or ground state is in some doubt; see the notes after the results.", "structure": {"cell": {"a": 6.292}, "sites": [["Zr", "4a", 0, 0, 0], ["Co", "4c", 0.25, 0.25, 0.25], ["Pd", "4d", 0.75, 0.75, 0.75], ["Al", "4b", 0.5, 0.5, 0.5]], "relaxed_in": "r²SCAN", "starting_structure": "a calculated one from the Open Quantum Materials Database"}, "values": {"anisotropy_constant_MJ_per_m3": -0.21, "anisotropy_energy_meV_per_magnetic_atom": -0.081, "easy_plane_at_right_angles_to": "c", "direction_is_clear_of_the_k_point_error": true, "orbital_moments_μB": {"spins along c": {"Co": 0.056, "Pd": 0.008}, "spins along a": {"Co": 0.057, "Pd": -0.001}}}, "ground_state": {"method": "r²SCAN", "program": "dft", "energy_above_hull_meV_per_atom": 33, "magnetic_order": "antiferromagnetic"}, "notes_on_the_results": {"notes": ["In the calculated order, spins are opposed in 2/3 of the Co–Co pairs at 4.45 Å and in none at 6.29 Å. The real crystal's pattern can be another.", "Spin–orbit coupling is added to the collinear state by second variation. In r²SCAN the spin moments within atomic spheres are Co ±1.69 μB.", "The spins lie in the plane at right angles to c. Along c they cost 0.081 meV per magnetic atom more, so K = −0.208 MJ/m³, to within about 0.028 from the k-points and how they are summed. The order has less symmetry than the crystal, and this is for the domain whose spins are reversed by the shortest step along [011] and kept by that along [110].", "In meV per magnetic atom, the energy along a less that along c is made of −0.066 from spin–orbit coupling in second variation with smearing, −0.009 from removing the smearing and −0.007 from the dipolar fields between the atoms (without a sample's shape). Half the change in each element's spin–orbit energy is Zr −0.017, Co −0.034, Pd −0.017, Al +0.002. That splits what two elements cause together equally between them, and would add up to the first part if second order were exact.", "Orbital moments are means over a site's atoms, projected on orthogonalised (Löwdin) atomic orbitals, in second variation, and positive where parallel to the atom's spin.", "The dipolar part is summed over the spin density of the run without spin–orbit coupling. It leaves out each atom's field on itself, taking an atom to be all the points that lie nearest to it.", "In its projected form, r²SCAN sees the spin density only along the direction that is being tested, so a tilt of the spins away from that direction has no exchange field.", "The finest k-mesh has 3,456 points. The directions' energies are summed on it by tetrahedra, which have no smearing but converge more slowly with the k-mesh. The density, the spin and orbital moments and the elements' shares have a Gaussian smearing of 0.1 eV. The PAW data and the cutoff, of 561 eV, are the defaults of the DFT code.", "The remaining notes are on the crystal's structure and ground state.", "In its magnetic order, a distortion strains the crystal by up to 0.2%, which is averaged out in the structure that is given."]}, "run_times": {"this_property": ["r²SCAN single point (8 atoms, 432 k-points, spin-polarised): 60 s on 4 vCPUs (Intel Xeon).", "NumPy and SciPy, dipolar sum over the spin density: 7 s on 4 vCPUs (Intel Xeon).", "r²SCAN single point with force-theorem magnetic anisotropy, continued from the converged state (8 atoms, 432 k-points, 3,456-point k-mesh for the non-self-consistent bands, spin-polarised): 7.0 min on 4 vCPUs (Intel Xeon).", "Together these used 33 vCPU-minutes."]}}